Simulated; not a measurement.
{"formula": "As2Te3O11", "space_group": "P-1", "property": "band gap under pressure", "method": {"name": "r²SCAN+rVV10, from cells of slightly less and more volume with the shape and atoms relaxed, at 0 K", "program": "dft", "known_error": "In our tests of r²SCAN on nine mostly stiff crystals without moments, the gap's dE/d ln V was on average 1.0 eV from the measured one and its dE/dP 7 meV per GPa, though a soft crystal's error per GPa can be many times that."}, "notes": ["Its molecules, chains or layers are only weakly bound to one another, so the modulus, and any slope per GPa, is rough.", "The slopes leave out spin–orbit coupling, which can change them.", "The remaining notes are on the crystal's structure and ground state.", "The gap in r²SCAN+rVV10 is typically 20 to 30% too narrow, by our tests."], "caution": "Some of these results are doubtful; see the notes after them.", "structure": {"cell": {"a": 6.539, "b": 7.63, "c": 10.301, "alpha": 68.09, "beta": 82.15, "gamma": 77}, "sites": [["As", "2i", 0.1869, 0.096, 0.1122], ["As", "2i", 0.3082, 0.3871, 0.3912], ["Te", "2i", 0.1843, 0.7559, 0.5182], ["Te", "2i", 0.2721, 0.6022, 0.8474], ["Te", "2i", 0.2888, 0.0445, 0.7941], ["O", "2i", 0.0308, 0.9323, 0.1516], ["O", "2i", 0.0543, 0.3113, 0.1167], ["O", "2i", 0.153, 0.2222, 0.4419], ["O", "2i", 0.1684, 0.5978, 0.4031], ["O", "2i", 0.2059, 0.5322, 0.6834], ["O", "2i", 0.2416, 0.8473, 0.6893], ["O", "2i", 0.2996, 0.1491, 0.9454], ["O", "2i", 0.3298, 0.7923, 0.9303], ["O", "2i", 0.3756, 0.9963, 0.2284], ["O", "2i", 0.4086, 0.4332, 0.2249], ["O", "2i", 0.4952, 0.2972, 0.5115]], "relaxed_in": "r²SCAN+rVV10", "starting_structure": "a calculated one from the Materials Project"}, "values": {"gap_slope_with_pressure_meV_per_GPa": -16.4, "gap_slope_with_log_volume_eV": 0.51, "least_direct_gap_slope_with_log_volume_eV": 0.71, "hydrostatic_bulk_modulus_GPa": 31.3}, "ground_state": {"method": "r²SCAN+rVV10", "program": "dft", "energy_above_hull_meV_per_atom": 0, "band_gap_eV": 3.77, "band_gap_with_spin_orbit_eV": 3.73, "magnetic_order": "none"}, "notes_on_the_results": {"notes": ["With 2% less and more volume (steps of 0.02 in ln V), and the shape and atoms relaxed, the pressure changes by +0.69 and −0.57 GPa, which is a bulk modulus of 31.3 GPa. Each 1% of volume changes a by 0.14%, b by 0.46% and c by 0.26%, and the angles too.", "The r²SCAN+rVV10 gap changes by −10 meV when squeezed and by +10 meV when stretched, so dE/d ln V is 0.51 eV and dE/dP is −16.4 meV per GPa.", "The least direct gap changes by −14 meV when squeezed and by +14 meV when stretched, so its dE/d ln V is 0.71 eV and its dE/dP is −22.7 meV per GPa.", "A slope of under 1 eV in the volume is within the method's error, so even its sign is unsure."]}, "run_times": {"this_property": ["r²SCAN+rVV10 relaxation in a fixed cell, 11 runs (32 atoms, 90 k-points): from 28 s (1 step) to 2.3 min (6 steps) on 16 vCPUs (AMD EPYC), summing to 15 min.", "r²SCAN+rVV10 single point with band energies, 3 runs (32 atoms, 24 k-points): from 26 s (bands at 45 k-points) to 34 s (bands at 81 k-points) on 16 vCPUs (AMD EPYC), summing to 88 s.", "Together these used 4.3 vCPU-hours."]}}